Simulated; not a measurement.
{"material": "amorphous SiO₂/largely crystalline HfO₂ with an oxide layer of 50% Nb and 50% Tb", "family": "dipole layers between amorphous silica and largely crystalline hafnia", "design": {"dopant": "Nb", "codopant": "Tb", "share": 50}, "added_cations_1e14_per_cm2": {"Nb": 3.63, "Tb": 3.63}, "method": "Learned potentials made this structure. NEP89 quenched the two films, and PET-MAD relaxed them, and then, with every mass set to 25 u, melted the middle of the stack at 5000 K, held it at 3200 K for 4.5 ps, cooled it to 1400 K in 9 ps and then to 100 K, and relaxed it. r²SCAN in our DFT code at 500 eV (PAW, Γ point, dipole correction) then relaxed it for up to 12 steps, towards 0.12 eV/Å. Atoms tagged 0 stayed where the potentials put them, and those tagged 2 moved as one body. The undoped stacks' and crystalline oxides' values were calculated beforehand in our DFT code, with the same PAW files. A threshold shift is the vacuum step of a blank, which is the same stack with a layer of HfO₂, less this stack's. The learned potential is poor for open 4f shells, so it melted Y in place of Tb, and only the DFT relaxation tells the two apart. There Tb is trivalent, with its 4f electrons held in the core, so their levels are left out of the gap.", "check_against_measurements": "This method missed its check: for six elements, differences between mean shifts were 0.32 V off, where 0.25 was allowed and predicting no change gives 0.44. That supports a large change's direction, and not its size. The other quantities are unchecked. No measured shift was compared for Nb. No measured shift was compared for Tb.", "limits": "There is no silicon channel, gate metal or fixed charge, and the layer was put at the interface by hand. The potentials have no explicit long-range electrostatics. PET-MAD's energies favour large dipoles more than r²SCAN's do, so it probably exaggerates differences between layers. The slab's free faces can set its gap. The melt's height is fixed by an assumed volume for each oxide, which the added thickness mostly repeats.", "note": "This is one small glass. Its step scatters from glass to glass by 0.6 to 1.2 V, depending on the layer, so only the mean of many is a prediction. A state's shares are as our DFT code divides it among the atoms, and another division would give other shares.", "caution": "Some of these results are doubtful; see the notes after them.", "zero_of_the_shifts": "The blank only adds HfO₂ to HfO₂, which should shift nothing, yet its vacuum step lies 0.26 ± 0.05 V from that of the stack with no layer, for an unknown cause. So the zero of these shifts is unsure by about that much, and those from the blank were mostly more negative than the measured ones. This layer's mean shift is negative from the blank and positive from the stack with no layer, so the calculation doesn't show which way it moves a threshold.", "threshold_shift_of_all_cells_V": {"mean": -0.138, "standard_error": 0.072, "cells": 128, "mean_from_the_stack_with_no_layer": 0.127}, "r2SCAN": {"vacuum_step_hafnia_less_silica_eV": -1.139, "slab_gap_eV": 3.735, "highest_filled_state_shares": {"O": 0.96, "Si": 0.0, "Hf": 0.02, "Tb": 0.01, "Nb": 0.01}, "lowest_empty_state_shares": {"O": 0.32, "Si": 0.02, "Hf": 0.01, "Tb": 0.04, "Nb": 0.62}, "threshold_shift_V": -0.445, "largest_force_left_eV_per_angstrom": 0.076, "dopants": {"Nb": {"effective_coordination_number": 4.38, "oxygen_bond_angstrom": 1.899, "share_of_its_oxygens_on_Si": 0.42, "share_of_its_oxygens_on_Hf": 0.21}, "Tb": {"effective_coordination_number": 5.28, "oxygen_bond_angstrom": 2.25, "share_of_its_oxygens_on_Si": 0.16, "share_of_its_oxygens_on_Hf": 0.53}}, "Si_O_Si_bridges": 44, "oxygens_on_one_Si": 8, "O_O_bonds": 0}, "structure_from_the_learned_potentials": {"cell_angstrom": [10.5, 10.5, 29.0], "elements": "O O Si O O O O Si O O O Si O O O Si O Si Si O O O O O O O Si O Si Si O O O Si O O Si O Si O Si O O O O Si O O Si O Si O O O O Si O O Si O O Si Si O O Si Si O Si Si O O O Hf O Hf O Hf Hf Hf Hf Hf O O O O O Hf O O O O O O O Hf O Hf O Hf O Hf O O Hf O Hf O Hf O O O Hf O O O O Hf O O O O O Hf O Hf Hf O O O Hf O Hf O O O O Hf O Hf O O O O O O O Tb O Tb Nb O O Nb Tb O O O Nb Tb O O Nb O O O O O", "tags": "011101100111100111110100110110010101000001100110000011000111101100001101111222121222221211121211222122211122121111222122121211211211111122222121111111111111111111111111", "positions_angstrom": [[8.967, 6.445, 8.048], [10.265, 10.451, 13.377], [2.231, 2.642, 11.463], [5.009, 6.71, 9.654], [9.405, 0.626, 7.934], [8.542, 6.53, 12.272], [9.291, 4.962, 10.202], [9.169, 3.607, 6.179], [5.308, 5.463, 5.22], [5.587, 2.96, 13.21], [7.771, 9.209, 12.095], [7.519, 7.643, 11.673], [1.302, 9.313, 11.634], [7.286, 8.563, 7.812], [1.901, 3.538, 7.461], [0.432, 0.152, 11.903], [7.723, 0.084, 9.85], [2.036, 4.341, 8.857], [9.237, 10.381, 9.332], [3.033, 9.62, 9.763], [4.008, 9.13, 7.301], [3.622, 4.698, 8.993], [6.119, 5.39, 7.653], [0.86, 5.498, 8.722], [5.569, 0.079, 11.148], [7.516, 1.428, 12.212], [3.455, 10.267, 8.296], [7.479, 4.157, 11.876], [2.887, 9.159, 11.341], [6.698, 5.622, 6.101], [3.082, 10.198, 5.139], [10.082, 0.429, 10.571], [2.336, 0.606, 7.472], [7.178, 0.052, 11.383], [7.866, 4.524, 5.754], [1.212, 1.558, 12.043], [9.377, 0.523, 6.307], [7.292, 7.122, 5.746], [1.704, 3.716, 5.858], [3.676, 7.601, 5.005], [1.979, 0.696, 5.878], [3.574, 9.968, 12.607], [5.972, 7.381, 12.029], [3.804, 6.419, 7.185], [4.608, 0.813, 8.819], [3.311, 10.249, 14.196], [5.912, 2.573, 10.502], [8.884, 2.026, 5.855], [8.414, 7.812, 8.722], [9.402, 3.874, 7.764], [4.685, 5.792, 8.376], [0.396, 0.261, 5.73], [1.674, 3.473, 10.187], [8.731, 5.28, 14.889], [2.661, 4.949, 5.296], [9.754, 5.168, 8.669], [0.123, 4.007, 5.497], [9.942, 4.242, 12.693], [6.641, 2.807, 11.95], [4.575, 5.233, 11.882], [7.661, 7.47, 10.084], [7.172, 8.71, 6.178], [8.863, 4.989, 11.764], [3.523, 1.813, 10.996], [8.358, 9.813, 5.809], [4.127, 9.036, 5.684], [3.829, 6.07, 5.602], [2.122, 2.226, 5.302], [4.721, 6.72, 11.256], [4.891, 1.319, 10.319], [5.762, 9.239, 5.512], [9.627, 8.827, 9.044], [7.259, 3.107, 16.339], [7.242, 3.267, 18.253], [9.183, 2.559, 18.471], [3.833, 9.5, 22.46], [0.331, 5.619, 23.94], [2.08, 1.664, 23.563], [3.699, 8.37, 18.644], [7.328, 4.256, 22.47], [5.636, 5.861, 19.863], [2.081, 6.916, 23.568], [9.071, 5.666, 21.988], [7.333, 8.064, 23.995], [9.069, 0.416, 21.977], [0.331, 8.062, 23.991], [3.917, 9.733, 20.264], [0.33, 4.253, 22.465], [7.132, 9.768, 20.354], [5.718, 7.262, 18.337], [7.238, 1.754, 19.798], [5.584, 8.386, 22.179], [2.155, 2.13, 18.159], [2.08, 5.665, 21.985], [9.403, 7.438, 18.861], [0.346, 8.978, 18.166], [7.328, 2.811, 23.992], [7.33, 9.502, 22.46], [9.077, 3.14, 22.176], [8.852, 5.773, 19.905], [9.08, 8.386, 22.176], [0.33, 9.501, 22.462], [7.325, 0.369, 23.934], [0.273, 4.804, 20.044], [7.499, 8.478, 18.862], [0.418, 9.858, 20.244], [9.076, 1.665, 23.562], [5.579, 3.139, 22.179], [2.096, 0.667, 19.825], [5.582, 5.668, 21.986], [7.152, 0.129, 15.359], [2.336, 4.655, 18.312], [0.554, 3.396, 18.358], [0.482, 1.93, 20.045], [3.832, 0.366, 23.933], [2.082, 3.136, 22.173], [0.331, 2.809, 23.985], [9.17, 0.948, 19.867], [5.578, 0.416, 21.975], [3.831, 8.061, 23.99], [7.263, 4.442, 20.346], [2.081, 8.386, 22.176], [5.669, 9.733, 18.028], [5.582, 6.915, 23.573], [3.914, 6.969, 20.102], [3.843, 3.204, 18.679], [5.579, 1.662, 23.563], [5.897, 7.702, 15.167], [3.882, 4.46, 20.354], [0.323, 0.368, 23.933], [5.572, 0.602, 19.718], [4.512, 3.854, 15.374], [2.202, 5.85, 19.893], [5.378, 1.997, 17.984], [7.308, 7.035, 20.307], [9.009, 10.004, 18.52], [7.328, 5.619, 23.95], [9.08, 6.916, 23.572], [3.828, 2.808, 23.992], [3.831, 4.253, 22.467], [2.078, 0.414, 21.98], [3.877, 1.776, 20.104], [3.831, 5.618, 23.942], [0.383, 7.717, 16.582], [0.021, 2.346, 14.965], [2.263, 9.862, 18.254], [3.513, 7.336, 16.892], [9.161, 6.436, 16.645], [3.384, 7.622, 11.482], [5.11, 5.993, 16.327], [4.064, 4.399, 13.562], [10.479, 4.431, 16.748], [3.816, 6.051, 14.351], [0.703, 0.622, 14.93], [2.063, 7.24, 15.288], [2.536, 1.17, 14.532], [0.281, 10.442, 16.54], [2.085, 9.275, 14.635], [6.253, 9.25, 16.071], [5.808, 1.988, 15.404], [5.399, 4.596, 18.224], [2.566, 3.582, 12.763], [10.238, 4.282, 14.642], [7.779, 8.271, 16.84], [8.132, 5.186, 18.128], [1.713, 7.544, 19.04], [1.105, 5.459, 14.525], [4.622, 10.287, 15.143]]}, "structure_after_r2SCAN": {"cell_angstrom": [10.5, 10.5, 29.0], "elements": "O O Si O O O O Si O O O Si O O O Si O Si Si O O O O O O O Si O Si Si O O O Si O O Si O Si O Si O O O O Si O O Si O Si O O O O Si O O Si O O Si Si O O Si Si O Si Si O O O Hf O Hf O Hf Hf Hf Hf Hf O O O O O Hf O O O O O O O Hf O Hf O Hf O Hf O O Hf O Hf O Hf O O O Hf O O O O Hf O O O O O Hf O Hf Hf O O O Hf O Hf O O O O Hf O Hf O O O O O O O Tb O Tb Nb O O Nb Tb O O O Nb Tb O O Nb O O O O O", "tags": "011101100111100111110100110110010101000001100110000011000111101100001101111222121222221211121211222122211122121111222122121211211211111122222121111111111111111111111111", "positions_angstrom": [[8.967, 6.445, 8.048], [10.206, 10.451, 13.301], [2.209, 2.627, 11.425], [4.996, 6.743, 9.628], [9.405, 0.626, 7.934], [8.545, 6.548, 12.241], [9.247, 4.966, 10.173], [9.169, 3.607, 6.179], [5.308, 5.463, 5.22], [5.533, 2.959, 13.114], [7.738, 9.213, 12.091], [7.497, 7.648, 11.658], [1.253, 9.266, 11.574], [7.286, 8.563, 7.812], [1.901, 3.538, 7.461], [0.407, 0.123, 11.847], [7.706, 0.071, 9.844], [2.031, 4.338, 8.853], [9.215, 10.378, 9.32], [3.005, 9.61, 9.734], [4.008, 9.13, 7.301], [3.613, 4.705, 8.997], [6.119, 5.39, 7.653], [0.86, 5.498, 8.722], [5.564, 0.114, 11.159], [7.522, 1.462, 12.175], [3.455, 10.267, 8.296], [7.436, 4.198, 11.859], [2.843, 9.134, 11.292], [6.698, 5.622, 6.101], [3.082, 10.198, 5.139], [10.078, 0.46, 10.525], [2.336, 0.606, 7.472], [7.171, 0.067, 11.38], [7.866, 4.524, 5.754], [1.25, 1.489, 12.01], [9.377, 0.523, 6.307], [7.292, 7.122, 5.746], [1.704, 3.716, 5.858], [3.676, 7.601, 5.005], [1.979, 0.696, 5.878], [3.533, 9.99, 12.512], [5.953, 7.361, 12.009], [3.804, 6.419, 7.185], [4.608, 0.813, 8.819], [3.286, 10.315, 14.093], [5.936, 2.586, 10.436], [8.884, 2.026, 5.855], [8.414, 7.812, 8.722], [9.402, 3.874, 7.764], [4.685, 5.792, 8.376], [0.396, 0.261, 5.73], [1.638, 3.434, 10.146], [8.658, 5.241, 14.725], [2.661, 4.949, 5.296], [9.754, 5.168, 8.669], [0.123, 4.007, 5.497], [9.936, 4.204, 12.576], [6.634, 2.828, 11.894], [4.549, 5.206, 11.789], [7.64, 7.482, 10.072], [7.172, 8.71, 6.178], [8.835, 5.002, 11.73], [3.541, 1.861, 10.975], [8.358, 9.813, 5.809], [4.127, 9.036, 5.684], [3.829, 6.07, 5.602], [2.122, 2.226, 5.302], [4.703, 6.716, 11.227], [4.898, 1.341, 10.305], [5.762, 9.239, 5.512], [9.623, 8.827, 9.049], [7.303, 3.081, 16.122], [7.249, 3.326, 18.019], [9.186, 2.64, 18.272], [3.827, 9.579, 22.218], [0.326, 5.698, 23.698], [2.074, 1.743, 23.321], [3.692, 8.437, 18.424], [7.323, 4.335, 22.228], [5.642, 5.924, 19.63], [2.076, 6.995, 23.326], [9.066, 5.746, 21.746], [7.328, 8.143, 23.752], [9.063, 0.495, 21.734], [0.325, 8.141, 23.748], [3.916, 9.807, 20.027], [0.325, 4.332, 22.223], [7.118, 9.842, 20.125], [5.725, 7.321, 18.102], [7.227, 1.823, 19.557], [5.578, 8.465, 21.937], [2.153, 2.185, 17.927], [2.074, 5.744, 21.742], [9.409, 7.497, 18.649], [0.338, 9.029, 17.976], [7.323, 2.89, 23.75], [7.325, 9.581, 22.218], [9.072, 3.219, 21.934], [8.85, 5.83, 19.661], [9.074, 8.465, 21.934], [0.324, 9.58, 22.219], [7.32, 0.448, 23.692], [0.277, 4.867, 19.815], [7.497, 8.546, 18.652], [0.422, 9.928, 20.016], [9.071, 1.744, 23.32], [5.574, 3.218, 21.936], [2.105, 0.738, 19.587], [5.577, 5.747, 21.744], [7.136, 0.15, 15.114], [2.343, 4.723, 18.069], [0.56, 3.456, 18.156], [0.487, 1.993, 19.819], [3.827, 0.445, 23.691], [2.077, 3.216, 21.931], [0.326, 2.888, 23.743], [9.165, 1.024, 19.642], [5.572, 0.496, 21.732], [3.826, 8.14, 23.748], [7.265, 4.511, 20.11], [2.076, 8.466, 21.934], [5.695, 9.798, 17.804], [5.577, 6.994, 23.33], [3.918, 7.028, 19.856], [3.839, 3.267, 18.428], [5.573, 1.741, 23.321], [5.962, 7.708, 14.946], [3.878, 4.527, 20.107], [0.317, 0.448, 23.69], [5.571, 0.667, 19.481], [4.47, 3.883, 15.274], [2.207, 5.91, 19.656], [5.369, 2.046, 17.727], [7.31, 7.095, 20.074], [8.997, 10.066, 18.325], [7.322, 5.698, 23.708], [9.074, 6.996, 23.33], [3.822, 2.888, 23.75], [3.825, 4.332, 22.225], [2.072, 0.493, 21.738], [3.882, 1.852, 19.856], [3.825, 5.698, 23.7], [0.394, 7.78, 16.395], [0.052, 2.393, 14.837], [2.266, 9.921, 18.028], [3.516, 7.402, 16.674], [9.133, 6.526, 16.396], [3.356, 7.605, 11.464], [5.118, 6.042, 16.136], [4.017, 4.383, 13.463], [10.466, 4.513, 16.579], [3.802, 6.062, 14.196], [0.703, 0.664, 14.799], [2.042, 7.297, 15.079], [2.575, 1.248, 14.459], [0.253, 10.52, 16.404], [2.017, 9.382, 14.5], [6.266, 9.271, 15.847], [5.75, 1.986, 15.298], [5.414, 4.643, 18.002], [2.482, 3.602, 12.707], [10.208, 4.304, 14.519], [7.804, 8.347, 16.637], [8.1, 5.263, 17.886], [1.718, 7.611, 18.833], [1.026, 5.54, 14.344], [4.594, 10.255, 15.026]]}, "notes_on_the_results": {"known_limit": "Where our DFT code holds a lanthanide's 4f shell in the core, it uses pslibrary's PAW files with an added f projector. That projector was set by agreement with VASP, so a repeat in VASP isn't wholly independent. "}, "run_times": ["melt and quench of 2 cells with the learned potential PET-MAD, 64 runs (168 atoms): 2,110 to 5,756 s each on 4 vCPUs (AMD EPYC, Intel Xeon).", "r²SCAN relaxation in our DFT code, 128 runs (168 atoms): 141 to 1,227 s each on 16 vCPUs (AMD EPYC, Intel Xeon).", "HSE06 single point in our DFT code, 4 runs (168 atoms): 643 to 1,823 s each on 16 vCPUs (AMD EPYC, Intel Xeon)."]}